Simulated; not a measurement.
{"formula": "Bi12SbO20", "space_group": "I23", "property": "Bader charges", "method": {"name": "r²SCAN, with Bader's analysis of the density", "program": "our DFT code", "known_error": "In our tests on over 100 crystals, our DFT code's and VASP's mean charges of an element differed by 0.01 e in the median, and by about 0.3 e at most, in perchlorates, where our DFT code's match a calculation with all the electrons."}, "notes": ["A Bader charge is not an oxidation state: in a salt it's usually smaller, and in an alloy it also counts how the atoms share the space.", "Our own script averages the atoms' charges, and gives any maximum of the density on a bond between two like atoms of a non-metal or metalloid to those atoms.", "Electrons between the atoms, as in an electride, count as an atom's unless the density has a maximum there.", "The values leave out spin–orbit coupling."], "caution": "The crystal's structure or ground state is in some doubt; see the notes after the results.", "structure": {"cell": {"a": 10.319}, "sites": [["Bi", "24f", 0.0218, 0.1764, 0.3245], ["Sb", "2a", 0, 0, 0], ["O", "8c", 0.1928, 0.1928, 0.1928], ["O", "8c", 0.3939, 0.3939, 0.3939], ["O", "24f", 0.0089, 0.3654, 0.745]], "relaxed_in": "r²SCAN", "starting_structure": "a calculated one from the Materials Project"}, "values": {"mean_charges_e": {"Bi": 1.84, "Sb": 2.71, "O": -1.24}, "mean_basin_volumes_Å3": {"Bi": 20.5, "Sb": 12.3, "O": 14.6}}, "ground_state": {"method": "r²SCAN", "program": "our DFT code", "energy_above_hull_meV_per_atom": 48, "magnetic_order": "none"}, "notes_on_the_results": {"notes": ["The remaining notes are on the crystal's structure and ground state.", "The ground state's Fermi level lies about 0.2 eV above a gap of about 2.9 eV, with 1 electron between them for every 33 atoms. A functional without exact exchange, or a high symmetry, can spread out a carrier that the real crystal traps.", "Spin–orbit coupling takes the ground state's density of states at the Fermi level from 0.25 to 0.20 per eV per atom."]}, "run_times": {"this_property": ["Our DFT code, r²SCAN single point with Bader charges (33 atoms, 6×6×6 k-mesh): 36 s on 16 vCPUs (Intel Xeon)."]}}